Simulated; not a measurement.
{"formula": "Na3Sr2YbBiAs2", "space_group": "Amm2", "property": "optical response and colour of a metal", "method": {"name": "r²SCAN+rVV10", "program": "dft", "known_error": "In our tests on 21 metals, its reflectance near 633 nm missed the measured one by 4 percentage points in the median, but by 19 to 28 in copper, TiN and AuAl₂, and in an earlier test by 38 in VN."}, "notes": ["The spectrum is that of independent particles, without local fields or spin–orbit coupling. The free electrons' damping isn't calculated, but taken as 0.1 eV. The transitions between bands are smeared by 0.1 eV, and their lifetimes, which would smooth peaks and dips, are left out.", "A reflectance is a flat surface's at normal incidence, and the colour is that of its mirror reflection in daylight. They and ε are means over polarisations. The film is free-standing and has that mean ε, and the sunlight is AM1.5G. The sphere is far smaller than the wavelength, and a value for a range is a mean over photon energy.", "Correlation, which makes the electrons of a narrow f band heavier, is left out, so the real plasma energies are probably lower. r²SCAN+rVV10 misplaces the f levels of Yb, so the transitions from or to them are unreliable.", "The remaining notes are on the crystal's structure and ground state.", "r²SCAN binds trivalent Yb too weakly, by about 0.6 eV for each Yb atom beyond its usual error, and divalent YbCl₂ by 0.4, in our tests against measurement."], "caution": "Some of these results are doubtful; see the notes after them.", "structure": {"cell": {"a": 4.629, "b": 13.417, "c": 7.928}, "sites": [["Na", "2a", 0, 0, 0], ["Na", "4d", 0, 0.1272, 0.381], ["Sr", "4e", 0.5, 0.216, 0.0333], ["Yb", "2b", 0.5, 0, 0.6771], ["Bi", "2b", 0.5, 0, 0.2629], ["As", "4d", 0, 0.1604, 0.749]], "relaxed_in": "r²SCAN+rVV10", "starting_structure": "a calculated one from the Open Quantum Materials Database"}, "values": {"unscreened_plasma_energy_of_free_electrons_eV": null, "polarisation_of_plasmon_and_onset": "none, as they are those of the mean ε", "lowest_plasmon_eV": null, "interband_onset_eV": null, "reflectance_percent": {"450 nm": 39, "550 nm": 34, "633 nm": 32, "650 nm": 31}, "permittivity_at_633_nm": {"ε1": 12, "ε2": 2.4}, "interband_ε2": {"0.5 eV": 2.3, "0.75 eV": 1.9, "1 eV": 2.3, "1.25 eV": 1.6, "1.5 eV": 1.5, "2 eV": 2.7, "3 eV": 12, "5 eV": 7.1}, "colour_CIELAB": {"L*": 65, "a*": -2, "b*": -6, "C*": 6}, "sunlight_absorbed_by_an_opaque_piece_percent": 69, "daylight_through_a_10_nm_film_percent": 51, "width_of_hyperbolic_range_eV": 0.0, "absorption_of_a_small_sphere_in_water_um2_per_um3": {"400 to 700 nm": 5.3, "700 to 1350 nm": 1.3}, "mean_interband_ε2_from_800_to_2500_nm": 1.9}, "ground_state": {"method": "r²SCAN+rVV10", "program": "dft", "energy_above_hull_meV_per_atom": 76, "magnetic_order": "none"}, "notes_on_the_results": {"notes": ["In this method it is a semimetal, whose few free carriers depend on how the Fermi level is smeared. Their plasma energy comes out about 0.5 eV (0.7 along a, 0.4 along b and 0.4 along c), which is too rough to count as a value, and the plasmon gets none either.", "Up to 8 eV, the mean ε₂ of the transitions between bands has a local peak of 17 at 3.4 eV. It is already over 1 at 0.3 eV, the lowest energy that is looked at, so no onset is given.", "The absorption of a small sphere of it in water has no strong, clear peak between 0.5 and 5 eV, but rises to 68 μm² per μm³ by 5 eV. The sphere's plasmon needs ε₁ near −3.5 and a small ε₂.", "From 3.40 eV to 3.77 eV, ε₁ is negative for one polarisation and positive for another, and that is the widest of several such stretches. But to count as hyperbolic it has to be larger in size than ε₂ in both, and no such range is 0.05 eV wide. Within that stretch it comes nearest at 3.68 eV, where ε is 2.7 + 17i along a, −1.2 + 13i along b and −2.2 + 15i along c.", "The remaining notes are on the crystal's structure and ground state.", "r²SCAN puts ytterbium's filled 4f states too high, which often closes a gap. In that functional the crystal's electrons nearly fill whole bands, so the real one may well be a semiconductor.", "Spin–orbit coupling takes the ground state's density of states at the Fermi level from 0.10 to 0.00 per eV per atom."]}, "run_times": {"this_property": ["r²SCAN+rVV10 single point with independent-particle optics (9 atoms, 240 k-points, 60-point k-mesh for the optics, 142 bands, k·p interpolation between the k-points): 3.9 min on 4 vCPUs (Intel Xeon)."]}}